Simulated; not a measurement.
{"formula": "V3Rh4Zn", "space_group": "Pmma", "property": "relaxed structure and formation energy", "method": {"name": "r²SCAN", "program": "dft", "known_error": "On magnetic metals in our tests, it missed measured formation enthalpies by 0.08 eV per atom and volumes by 2% on average. Its competing phases and elements may have used any of our builds. Put on one zero, their energies agreed within 0.13 meV per atom in nine of ten, but about one magnetic run in fifty ended in another state."}, "notes": ["A learned potential took the relaxation's first steps, and DFT finished it. No distortion of lower symmetry was looked for, except any that an order of spins or orbitals brings, so the crystal may be unstable against one.", "The hull is built from a list of measured and predicted phases of these elements, in the same method. Most of those were relaxed by a learned potential and then loosely by DFT, which in a few left the potential's cell as it was.", "In our tests the cohesive energies of 22 transition metals missed by 0.4 eV per atom on average, and a compound carries its elements' errors in proportion.", "The states at the Fermi level are averaged over about 0.1 eV.", "A label such as V1 counts that element's sites, in the structure's order.", "The formation energy is relative to bcc V, fcc Rh and hcp Zn.", "Our list of phases has no other structure of this formula, so none was compared.", "r²SCAN can give a metal moments that are too large, or that the real one lacks, and can choose the wrong order."], "caution": "Some of these results are doubtful; see the notes after them.", "values": {"formation_energy_eV_per_atom": -0.419, "energy_above_hull_meV_per_atom": 57, "cohesive_energy_eV_per_atom": 5.08, "band_gap_eV": 0.0, "states_at_fermi_level_per_eV_per_atom": 0.52, "unenhanced_sommerfeld_coefficient_mJ_per_K2_per_mol_of_atoms": 1.23, "density_g_per_cm3": 9.69, "volume_Å3_per_atom": 13.49, "magnetic_order": "antiferromagnetic", "kind_of_order_is_decided_in_this_method": true, "net_moment_μB_per_formula_unit": 0.0, "dimensions_of_bonding": 3, "is_polar": false, "nearest_neighbours_Å": {"V–Rh": 2.59, "Rh–Zn": 2.62}, "neighbours": {"V1": "8 Rh at 2.63 Å, 2 V at 2.76 Å and 2 Zn at 2.78 Å [cuboctahedron]", "V2": "8 Rh (6 at 2.62 and 2 at 2.66 Å) and 4 V (2 at 2.76 and 2 at 2.78 Å) [anticuboctahedron]", "V3": "8 Rh (2 at 2.59, 4 at 2.65 and 2 at 2.67 Å), 2 Zn at 2.74 Å and 2 V at 2.78 Å [anticuboctahedron]", "Rh1": "6 V (2 at 2.62, 2 at 2.63 and 2 at 2.65 Å), 2 Zn at 2.64 Å and 4 Rh (1 at 2.75, 2 at 2.77 and 1 at 2.81 Å) [cuboctahedron]", "Rh2": "6 V at 2.59 to 2.67 Å, 2 Zn at 2.62 Å and 4 Rh (1 at 2.76, 2 at 2.77 and 1 at 2.80 Å) [anticuboctahedron]", "Zn": "8 Rh (4 at 2.62 and 4 at 2.64 Å) and 4 V (2 at 2.74 and 2 at 2.78 Å) [cuboctahedron]"}, "lowest_mixture_of_other_formulas": [{"formula": "VRh", "space_group": "Cmmm", "share_of_atoms": 0.625, "formation_energy_eV_per_atom": -0.442, "structure_is_from": "the Materials Project"}, {"formula": "VRh3Zn2", "space_group": "Cmmm", "share_of_atoms": 0.375, "formation_energy_eV_per_atom": -0.531, "structure_is_by_analogy": true}], "energy_above_that_mixture_meV_per_atom": 57}, "structure": {"cell": {"a": 8.676, "b": 5.562, "c": 4.474}, "sites": [["V", "2a", 0, 0, 0], ["V", "2e", 0.25, 0, 0.3816], ["V", "2f", 0.25, 0.5, 0.3745], ["Rh", "4h", 0, 0.2471, 0.5], ["Rh", "4k", 0.25, 0.252, 0.8856], ["Zn", "2b", 0, 0.5, 0]], "relaxed_in": "r²SCAN", "before_relaxation": {"source": "a calculated one from the Alexandria database", "space_group": "Pmma", "cell": {"a": 8.734, "b": 5.55, "c": 4.538}, "sites": [["V", "2a", 0, 0, 0], ["V", "2e", 0.25, 0, 0.3751], ["V", "2f", 0.25, 0.5, 0.3674], ["Rh", "4h", 0, 0.2468, 0.5], ["Rh", "4k", 0.25, 0.252, 0.8806], ["Zn", "2b", 0, 0.5, 0]]}}, "notes_on_the_results": {"notes": ["In its magnetic order, a distortion shifts atoms by up to 0.02 Å, which is averaged out in the structure that is given."]}, "run_times": {"relaxation_and_ground_state": ["The learned potential PET-OMat, first guess at the structure, which DFT may not use (16 atoms): 11 s on 4 vCPUs (AMD EPYC).", "r²SCAN single point, 2 runs (16 atoms): 19 s (210 k-points, light settings) and 37 s (48 k-points, spin-polarised) on 4 vCPUs (Intel Xeon).", "r²SCAN single point, 35 runs (spin-polarised): from 8 s (16 atoms, 210 k-points, light settings) to 2.9 min (32 atoms, 112 k-points, light settings) on 16 vCPUs, summing to 39 min.", "r²SCAN relaxation, 4 runs (spin-polarised, 6 steps): from 38 s (16 atoms, 180 k-points) to 3.0 min (32 atoms, 108 k-points) on 16 vCPUs (Intel Xeon), summing to 8.0 min.", "r²SCAN single point with band energies (32 atoms, 192 k-points, bands at 112 k-points, spin-polarised): 3.5 min on 16 vCPUs (Intel Xeon).", "Together these used 14 vCPU-hours."]}}